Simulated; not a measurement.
{"material": "amorphous Ge₁₅Sb₁₂Se₄₇Te₂₆", "nominal_atomic_percent": {"Ge": 15.0, "Sb": 12.0, "Se": 47.0, "Te": 26.0}, "how_its_cells_were_made": "A learned potential (a NEP) cooled 6 melts of about 100 atoms (starting temperature 1200 K) at 0.7 K/ps, under 0.3 GPa, and another, PET-MAD, annealed them. VASP, in r²SCAN+rVV10 without spin, then relaxed each glass's atoms and volume at 0 K. The melts were cooled under a load, which was chosen to bring six trial glasses near their measured densities. So fast a quench leaves more disorder than a real glass has, and the composition may really crystallise or unmix.", "cell": "Number 2 of 6. One cell's values scatter about the glass's.", "atoms_in_the_cell": {"Ge": 15, "Sb": 12, "Se": 47, "Te": 26}, "structure": {"method": "A learned potential's quench, last relaxed in r²SCAN+rVV10 by our DFT code.", "cubic_cell_side_angstrom": 14.825, "positions_angstrom": {"Ge": [[12.75, 8.18, 5.16], [0.65, 9.38, 7.4], [14.78, 8.9, 1.86], [6.57, 4.39, 11.14], [1.7, 6.61, 14.46], [2.74, 10.51, 5.54], [5.66, 10.63, 11.79], [4.91, 13.39, 6.59], [6.14, 7.55, 11.41], [10.14, 5.44, 14.76], [2.42, 4.14, 1.88], [14.63, 12.13, 0.16], [12.05, 4.95, 7.12], [11.99, 1.49, 5.72], [14.15, 9.02, 13.23]], "Sb": [[5.57, 9.43, 3.62], [13.39, 10.92, 9.89], [10.32, 0.88, 0.68], [3.42, 12.36, 9.69], [5.46, 13.05, 2.66], [9.77, 3.16, 2.44], [0.33, 0.92, 1.69], [0.5, 1.22, 5.56], [4.23, 3.0, 4.68], [5.91, 0.49, 10.83], [13.24, 14.41, 12.22], [10.49, 2.63, 12.34]], "Se": [[1.29, 13.97, 0.04], [13.43, 8.25, 7.43], [0.47, 4.84, 0.71], [4.54, 11.05, 7.02], [0.66, 14.21, 3.73], [10.51, 0.02, 4.56], [3.22, 10.74, 3.26], [3.53, 14.49, 8.21], [3.53, 2.86, 7.15], [6.01, 12.13, 9.97], [13.44, 0.22, 7.1], [12.28, 2.0, 14.21], [5.0, 2.79, 11.82], [6.94, 11.55, 4.16], [9.59, 7.72, 14.6], [9.86, 10.92, 1.34], [2.82, 1.84, 1.43], [8.46, 3.46, 10.02], [11.59, 4.89, 1.72], [7.22, 13.8, 7.1], [14.67, 7.67, 3.87], [0.8, 7.36, 12.41], [7.01, 5.92, 12.9], [0.9, 9.64, 9.72], [10.87, 5.21, 12.52], [3.74, 5.73, 13.73], [12.48, 12.72, 14.28], [0.66, 11.44, 6.17], [11.41, 6.01, 9.16], [8.35, 3.95, 0.38], [2.51, 8.29, 6.42], [12.36, 9.49, 11.81], [0.96, 10.68, 13.53], [11.45, 6.14, 5.14], [6.23, 9.18, 1.1], [10.27, 9.62, 8.35], [10.55, 3.1, 6.76], [4.14, 8.81, 11.47], [7.69, 9.34, 11.71], [14.79, 12.91, 10.72], [14.53, 11.21, 2.35], [1.98, 4.26, 4.21], [4.08, 14.28, 4.63], [2.17, 8.27, 1.27], [13.1, 8.19, 0.36], [5.71, 6.05, 9.58], [13.52, 2.7, 4.35]], "Te": [[7.87, 5.6, 4.79], [7.31, 1.34, 6.21], [10.8, 11.6, 6.88], [10.82, 13.22, 11.24], [3.41, 14.25, 11.99], [4.62, 5.49, 1.38], [1.55, 1.21, 10.57], [10.27, 0.23, 9.22], [7.26, 0.41, 2.31], [5.1, 5.7, 4.63], [7.34, 11.33, 0.37], [12.29, 2.08, 10.17], [4.68, 12.0, 13.71], [11.8, 14.09, 2.44], [8.87, 5.95, 8.99], [14.57, 4.3, 7.34], [11.44, 10.34, 4.44], [14.04, 4.13, 11.8], [9.94, 8.58, 2.2], [1.31, 2.73, 12.86], [7.67, 14.69, 12.97], [7.84, 8.96, 7.92], [8.3, 8.27, 5.2], [5.98, 1.1, 14.82], [5.99, 2.96, 7.97], [0.26, 5.63, 9.66]]}}, "density": {"method": "The volume that VASP's r²SCAN+rVV10 gave after the learned potential's quench.", "known_error": "It was about 4% under the measured density in 32 chalcogenide glasses and films.", "g_per_cm3": 4.88}, "thermal_conductivity": {"method": "Calculated by the harmonic theory of Allen and Feldman, in r²SCAN+rVV10 without spin, by our plane-wave PAW DFT code. That relaxed the cell's atoms again at its volume, to 0.003 eV/Å, and found its force constants by perturbation theory, at 300 eV and Γ. They were interpolated to 4×4×4 wavevectors, with the long-ranged forces of the Born charges. A mode's diffusivity sums its couplings to the others by the heat flux, and we gave that sum's delta function a Gaussian's standard deviation of 0.33 meV, which is four spacings of the lower half of the modes. The modes have Bose–Einstein statistics, and the structure is frozen at every temperature. Anharmonicity, the long free paths of sound waves, any electrons' heat and a film's interfaces are left out.", "known_error": "It usually reads low, and it failed its check on changes. For about 35 chalcogenide glasses and films at room temperature, it gave a median of about 0.75 of the measured value, and 0.6 to 1.15 for eight in ten. Most bulk selenides read about 0.7, as did Ge₂Sb₂Te₅, the best-measured film, while one laboratory's films and two Te-rich glasses mostly read high. It followed the changes among bulk Ge–Ga–Se glasses, but among like tellurides it did worse than assuming none. Other temperatures are unchecked, and many such glasses soften or crystallise below 600 K.", "at_300_k_w_per_m_k": 0.126, "along_x_y_and_z_at_300_k_w_per_m_k": [0.101, 0.144, 0.134], "by_temperature_w_per_m_k": {"100 K": 0.117, "150 K": 0.122, "200 K": 0.125, "250 K": 0.126, "300 K": 0.126, "400 K": 0.127, "500 K": 0.127, "600 K": 0.128}}, "dielectric_response": {"method": "Perturbation theory in r²SCAN+rVV10 by our DFT code, on one shifted k-point, with the ions' part from the harmonic modes at Γ. One soft mode can dominate that part in a cell.", "known_error": "These weren't checked against measurements, and defect levels in a quenched cell's gap can inflate them. In 99 chalcogenide cells the electronic constant was a median 6% above that of a method in VASP, and the static one 9%.", "electronic_dielectric_constant": 9.07, "static_dielectric_constant": 15.3, "mean_born_charges_e": {"Ge": 2.56, "Sb": 2.56, "Se": -1.49, "Te": 0.03}}, "run_times": ["r²SCAN+rVV10 relaxation, perturbation theory with a field and Allen–Feldman sums in our DFT code (100 atoms): 2,690 s on 16 vCPUs (AMD EPYC)."]}